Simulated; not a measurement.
{"material": "P2₁/m ZrTe₃(001) on Fd-3m PrMg₂(100)", "family": "joints between two conductors", "design": {"substrate": "PrMg2", "film": "ZrTe3", "fit": 1}, "method": "One abrupt interface between two stoichiometric slabs in vacuum, at 0 K, with the film strained to the substrate. Indices are on the axes of each space group's standard setting. Each crystal was relaxed beforehand in r²SCAN+rVV10 in VASP. The learned potential PET-MAD ranked its faces and endings, and with D3 chose the arrangement, and but for magnetic metals and some other magnets set the film's thinning and inner displacements and each slab's far face, which DFT holds as they are. r²SCAN+rVV10 in our DFT code (PAW, 480 eV, dipole correction) relaxed up to 6 Å on each side of the interface, and the same atoms of each slab alone, for up to three pairs of endings. The values are those of the pair with the highest work of separation less the cost of its two cuts, which is the potential's less what the bare slabs gain in DFT.", "check_against_measurements": {"summary": "The works were compared with published values for 30 pairs. The 6 pairs of solid elements, whose values rest on estimated surface energies, were 0.27 J/m² off (root mean square), but the 24 of a metal on a carbide, nitride or boride, mostly measured as liquid drops and then raised by 28% (the median by which the solid metals' calculated surface energies exceed their liquids' measured surface tensions), were 1.3 J/m² too high on average, and their differences hardly beat predicting none (1.15 against 1.26 J/m²). The work functions of 41 faces, nearly all of elements, were 0.31 eV off, and 0.11 eV too low on average. Works between other compounds, and the distance, are unchecked. About a fifth of the library was added after this comparison: most of its magnets, ordered alloys and semimetals, every crystal of over 24 atoms, and those with Pr, Nd or a noble gas.", "properties": {"work of separation": {"bar": "missed, with an error in a change of 1.18 J/m², against a bar of 0.45 and 1.44 for predicting no change", "least_change_taken_as_resolved": "1.45 J/m²"}, "contact potential": {"bar": "missed, with an error in a change of 0.41 eV, against a bar of 0.30 and 0.82 for predicting no change", "least_change_taken_as_resolved": "0.45 eV"}}}, "warnings": ["The 4f electrons of Pr are held in the core, as for a trivalent atom, by pslibrary's PAW files with an added f projector that was set by agreement with VASP.", "Nothing tests how far the two crystals would react in time, or whether this interface could be grown. Other faces, endings or oxygen contents can give very different values."], "caution": "Some of these results are doubtful; see the notes after them.", "substrate": {"formula": "PrMg2", "space_group": "Fd-3m", "lattice_lengths_A": [8.689, 8.689, 8.689], "face": "(100)", "cells_in_the_ending": 1, "outer_planes_before_relaxing": "Pr, Mg₂ at 1.1 Å, Pr at 2.2 Å", "on_the_relaxed_bare_face": "each element's outermost atom lies at a depth of 0.0 Å for Pr and 0.7 Å for Mg", "bare_work_function_eV": 3.04}, "film": {"formula": "ZrTe3", "space_group": "P2_1/m", "lattice_lengths_A": [5.916, 3.972, 10.22], "face": "(001)", "cells_in_the_ending": 1, "outer_planes_before_relaxing": "Te₂, Zr at 1.7 Å, Te at 2.9 Å", "on_the_relaxed_bare_face": "each element's outermost atom lies at a depth of 0.0 Å for Te and 1.7 Å for Zr", "note": "The lattice lengths are the unstrained crystal's, and the bare levels the strained film's.", "bare_work_function_eV": 4.85}, "fit": "3 cells of ZrTe₃(001) on 2 of PrMg₂(100), with [100] along [011], in 75.5 Å² and 84 atoms; the film is strained by +3.9% and +3.1% in the plane and −1.4% along its normal", "values": {"work_of_separation_J_per_m2": 1.64, "shortest_distance_across_A": 3.08, "contact_potential_eV": 1.81}, "standard_errors": {}, "definitions": {"work_of_separation_J_per_m2": "The energy to part the interface into two relaxed slabs, with the film still strained.", "shortest_distance_across_A": "The shortest distance between an atom of the substrate and one of the film.", "contact_potential_eV": "The film's work function less the substrate's, on the bare faces that join."}, "search": ["the learned potential PET-MAD, with D3's dispersion, relaxed 32 placings of 3 pairs of endings, and has a work of separation of 1.73 J/m² for this one", "PrMg₂ ends, before relaxing and in one cell of its face, in Pr, Mg₂ at 1.1 Å, Pr at 2.2 Å", "ZrTe₃ ends, before relaxing and in one cell of its face, in Te₂, Zr at 1.7 Å, Te at 2.9 Å", "the potential has no spin, and was given La in place of Pr"], "other_endings": ["in the same DFT with PrMg₂ ending in Mg₂, Pr at 1.1 Å, Mg₂ at 2.2 Å, which ranks 0.44 J/m² behind: contact potential +1.31 eV and work of separation 1.26 J/m², with a bare work function of 3.54 eV for PrMg₂ and Te–Mg nearest across (its joined cell's furthest atom, of Pr, moved 0.79 Å)", "in the same DFT with PrMg₂ ending in Mg, Pr at 1.1 Å, Mg₂ at 2.2 Å (the cut goes through a plane of Mg₂, and leaves it partly filled, with Mg), which ranks 0.47 J/m² behind: contact potential +1.59 eV and work of separation 1.30 J/m², with a bare work function of 3.26 eV for PrMg₂ and Te–Mg nearest across (its joined cell's furthest atom, of Mg, moved 2.00 Å; less sure, for a rearranged joined cell and a rearranged bare slab)"], "bonding": "shortest distance across 3.08 Å (Te–Mg, the film's atom first); contacts within 1.17 times their covalent radii and 0.7 Å of both atoms' shortest: Te–Mg 5.3 per nm² at 3.08 Å, Te–Pr 15.9 per nm² at 3.15–3.34 Å, Zr–Pr 4.0 per nm² at 3.56–3.92 Å", "structure": {"cell_A": [[6.144, 0.0, 0.0], [0.0, 12.288, 0.0], [0.0, 0.0, 43.2]], "symbols": "Mg Mg Pr Mg Mg Pr Mg Mg Pr Mg Mg Pr Mg Mg Pr Mg Mg Pr Mg Mg Pr Mg Mg Pr Mg Mg Pr Mg Mg Pr Mg Mg Pr Mg Mg Pr Te Te Zr Te Te Zr Te Te Te Te Zr Te Te Zr Te Te Te Te Zr Te Te Zr Te Te Te Te Zr Te Te Zr Te Te Te Te Zr Te Te Zr Te Te Te Te Zr Te Te Zr Te Te", "substrate_atoms": 36, "positions_from_the_learned_potential_A": [[1.54, 3.07, 6.54], [4.6, 3.07, 6.53], [3.06, 12.28, 7.58], [6.14, 4.63, 8.61], [6.14, 1.52, 8.61], [3.07, 3.08, 9.57], [4.61, 12.29, 10.78], [1.54, 0.0, 10.78], [0.0, 3.07, 11.87], [3.07, 1.54, 12.96], [3.07, 4.61, 12.96], [6.14, 0.0, 14.24], [1.55, 2.99, 15.13], [4.6, 2.99, 15.13], [3.08, 0.0, 17.72], [0.0, 4.72, 17.03], [0.01, 1.64, 17.4], [3.07, 4.07, 18.12], [1.54, 9.21, 6.54], [4.6, 9.22, 6.53], [3.06, 6.14, 7.58], [6.14, 10.77, 8.61], [6.14, 7.66, 8.61], [3.07, 9.22, 9.57], [4.61, 6.14, 10.78], [1.54, 6.15, 10.78], [0.0, 9.22, 11.87], [3.07, 7.68, 12.96], [3.07, 10.75, 12.96], [6.14, 6.15, 13.99], [1.55, 9.3, 15.13], [4.6, 9.3, 15.13], [3.07, 6.14, 15.86], [0.0, 10.65, 17.39], [0.0, 7.57, 17.03], [3.07, 8.22, 18.12], [3.38, 0.01, 36.67], [6.11, 12.28, 36.61], [4.72, 2.05, 34.94], [1.66, 2.04, 33.88], [4.71, 0.01, 32.8], [1.66, 12.28, 31.74], [0.26, 2.03, 30.09], [2.99, 2.07, 29.99], [4.8, 0.01, 26.71], [1.39, 12.29, 26.62], [6.14, 2.05, 24.96], [3.07, 2.04, 23.85], [6.14, 12.29, 22.83], [3.08, 12.29, 21.73], [1.55, 1.97, 20.02], [4.6, 1.97, 20.02], [3.38, 4.11, 36.67], [6.11, 4.09, 36.61], [4.72, 6.15, 34.94], [1.66, 6.14, 33.88], [4.71, 4.1, 32.8], [1.66, 4.09, 31.74], [0.26, 6.12, 30.09], [2.99, 6.17, 29.99], [4.8, 4.1, 26.71], [1.39, 4.09, 26.62], [6.14, 6.14, 24.96], [3.08, 6.15, 23.85], [6.14, 4.08, 22.82], [3.08, 4.09, 21.74], [1.54, 6.14, 20.12], [4.62, 6.14, 20.11], [3.38, 8.2, 36.67], [6.11, 8.19, 36.61], [4.72, 10.24, 34.94], [1.66, 10.24, 33.88], [4.71, 8.2, 32.8], [1.66, 8.18, 31.74], [0.26, 10.22, 30.09], [2.99, 10.26, 29.99], [4.8, 8.2, 26.71], [1.39, 8.19, 26.62], [6.14, 10.24, 24.96], [3.08, 10.25, 23.85], [6.14, 8.21, 22.82], [3.08, 8.2, 21.73], [1.56, 10.33, 20.02], [4.6, 10.32, 20.02]], "relaxed_positions_A": [[1.54, 3.07, 6.54], [4.6, 3.07, 6.53], [3.06, 12.28, 7.58], [6.14, 4.63, 8.61], [6.14, 1.52, 8.61], [3.07, 3.08, 9.57], [4.61, 12.29, 10.78], [1.54, 0.0, 10.78], [0.0, 3.07, 11.87], [3.07, 1.54, 12.96], [3.07, 4.61, 12.96], [6.14, 0.0, 14.25], [1.56, 2.99, 15.2], [4.59, 2.99, 15.2], [3.08, 0.0, 17.92], [0.0, 4.7, 17.12], [0.0, 1.64, 17.5], [3.07, 3.99, 18.28], [1.54, 9.21, 6.54], [4.6, 9.22, 6.53], [3.06, 6.14, 7.58], [6.14, 10.77, 8.61], [6.14, 7.66, 8.61], [3.07, 9.22, 9.57], [4.61, 6.14, 10.78], [1.54, 6.15, 10.78], [0.0, 9.22, 11.87], [3.07, 7.68, 12.96], [3.07, 10.75, 12.96], [6.14, 6.14, 14.07], [1.56, 9.3, 15.2], [4.59, 9.3, 15.2], [3.07, 6.14, 15.7], [0.0, 10.65, 17.5], [0.0, 7.59, 17.12], [3.07, 8.3, 18.28], [3.38, 0.01, 36.74], [6.11, 12.28, 36.68], [4.72, 2.05, 35.02], [1.66, 2.05, 33.96], [4.71, 0.01, 32.87], [1.66, 12.28, 31.81], [0.26, 2.03, 30.17], [2.99, 2.07, 30.06], [4.8, 0.01, 26.78], [1.39, 12.29, 26.7], [6.14, 2.05, 25.04], [3.07, 2.05, 23.96], [6.14, 12.29, 22.92], [3.08, 12.29, 21.84], [1.54, 1.97, 20.15], [4.61, 1.97, 20.15], [3.38, 4.11, 36.74], [6.11, 4.09, 36.68], [4.72, 6.15, 35.02], [1.66, 6.14, 33.96], [4.71, 4.1, 32.87], [1.66, 4.09, 31.81], [0.26, 6.13, 30.17], [2.99, 6.17, 30.06], [4.8, 4.1, 26.78], [1.39, 4.09, 26.7], [6.14, 6.14, 25.04], [3.08, 6.14, 23.94], [6.14, 4.09, 22.89], [3.08, 4.09, 21.84], [1.54, 6.14, 20.15], [4.62, 6.14, 20.14], [3.38, 8.2, 36.74], [6.11, 8.19, 36.68], [4.72, 10.24, 35.02], [1.66, 10.24, 33.96], [4.71, 8.2, 32.87], [1.66, 8.18, 31.81], [0.26, 10.22, 30.17], [2.99, 10.26, 30.06], [4.8, 8.2, 26.78], [1.39, 8.19, 26.7], [6.14, 10.24, 25.04], [3.07, 10.24, 23.96], [6.14, 8.2, 22.89], [3.08, 8.2, 21.84], [1.54, 10.32, 20.15], [4.61, 10.32, 20.15]], "largest_force_eV_per_A": 0.053}, "notes_on_the_results": {"warnings": ["The joined cell has rearranged, moving an atom of Pr in PrMg₂ by 1.7 Å, and another search could end elsewhere."]}, "run_times": ["structure search with the learned potential PET-MAD and D3 (84 atoms): 163 s on 16 vCPUs (AMD EPYC).", "r²SCAN+rVV10 relaxation of a slab in our DFT code, 7 runs (36 to 84 atoms): 51 to 464 s each on 16 vCPUs (AMD EPYC, Intel Xeon).", "r²SCAN+rVV10 single point of a slab in our DFT code, 7 runs (36 to 84 atoms): 41 to 295 s each on 16 vCPUs (AMD EPYC)."]}